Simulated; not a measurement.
{"formula": "Co3Ni2Ir6", "space_group": "P-1", "property": "orbital make-up of the electronic states", "method": {"name": "r²SCAN, with Löwdin's projections of the states", "program": "our DFT code", "known_error": "In our tests on 61 crystals, our DFT code and VASP agreed within 0.05 eV on a centre and 1 point on a share nine times in ten, but another choice of orbitals often changes a share by 10 to 60% of itself, and typically moves a centre by 0.1 eV, or by 0.3 for an early metal's d and 0.7 for a metal's p."}, "notes": ["Our DFT code projects the states on free atoms' orbitals, made orthogonal by Löwdin's method, and our own script averages over energy, so counts and shares are approximate.", "A shell's centre is the mean energy of the middle 80% of its filled states, over all its element's atoms, and its marks are the means around their 10% and 90% points. Its count includes its share of the bonds, so a formally empty shell has one too.", "Energies are from the Fermi level, and states are counted down to −12 eV. A shell may have gaps between its marks, so its centre is a mean and needn't be a level. Weight in a distant band can pull a mark far out, and the centre too.", "Densities of states are of both spins, and are converged to about 5%, except beside narrow peaks and in dips. Those at the Fermi level are averaged over about 0.1 eV, so beside a steep edge they take in its tail.", "The rest of the states lies in shells that aren't named, such as most elements' outer s, or in no orbital, as between the atoms. Most metals' empty p shells aren't projected on, so their neighbours' counts and shares take in part of that weight.", "These states are calculated without spin–orbit coupling, which would split Ir 5d.", "The remaining notes are on the crystal's structure and ground state.", "r²SCAN puts the magnetic metals Cr, Fe and Co too low in energy beside many of their compounds, so one that has been made can seem unstable, most of all where that element is among its competing phases.", "r²SCAN can give a metal moments that are too large, or that the real one lacks, and can choose the wrong order."], "structure": {"cell": {"a": 4.547, "b": 5.88, "c": 5.915, "alpha": 107.7, "beta": 105.07, "gamma": 97.92}, "sites": [["Co", "1a", 0, 0, 0], ["Co", "2i", 0.3618, 0.2621, 0.453], ["Ni", "2i", 0.4557, 0.0876, 0.818], ["Ir", "2i", 0.0942, 0.8226, 0.3643], ["Ir", "2i", 0.1864, 0.6433, 0.7286], ["Ir", "2i", 0.2769, 0.4528, 0.0923]], "relaxed_in": "r²SCAN", "starting_structure": "a calculated one from the Alexandria database"}, "values": {"filled_shells": {"Co 3d": {"electrons_per_atom": 7.6, "centre_eV": -2.85, "lower_mark_eV": -5.2, "upper_mark_eV": -0.7}, "Ni 3d": {"electrons_per_atom": 8.8, "centre_eV": -2.14, "lower_mark_eV": -4.3, "upper_mark_eV": -0.7}, "Ir 5d": {"electrons_per_atom": 7.9, "centre_eV": -3.81, "lower_mark_eV": -6.5, "upper_mark_eV": -0.9}}, "states_at_the_fermi_level_per_eV_per_atom": 0.9, "mean_states_per_eV_per_atom_in_ranges_from_the_fermi_level": {"−1.5 to 0 eV": 1.24, "−0.3 to 0 eV": 0.9, "0 to 0.3 eV": 0.96, "0 to 1.5 eV": 0.99}, "shares_at_the_fermi_level_percent": {"Ir 5d": 48, "Co 3d": 29, "Ni 3d": 15, "the rest": 8}, "states_at_the_fermi_level_per_eV_per_atom_of_its_element": {"Co 3d": 0.94, "Ni 3d": 0.75, "Ir 5d": 0.8}}, "ground_state": {"method": "r²SCAN", "program": "our DFT code", "energy_above_hull_meV_per_atom": 50, "magnetic_order": "antiferromagnetic"}, "notes_on_the_results": {"notes": ["Within 1.5 eV of the Fermi level the density of states, per eV and atom and averaged over about 0.1 eV, is highest (1.55) at the lower end of that range. Within 1.5 eV of the Fermi level it is lowest (0.45) at the upper end of that range."]}, "run_times": {"this_property": ["Our DFT code, r²SCAN single point with density of states (22 atoms, 224 k-points, 1,080-point k-mesh for the density of states, spin-polarised): 20 min on 16 vCPUs (Intel Xeon)."]}}